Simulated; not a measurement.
{"formula": "Cr5B2P", "space_group": "I4/mcm", "property": "surface energy and work function", "of": {"face": "(0 0 1)", "terminations": ["P, with 2 Cr at 1.15 Å beneath it as cut", "2 Cr, with CrB2 at 1.42 Å beneath it as cut"]}, "method": {"name": "r²SCAN on a slab", "program": "dft", "known_error": "In our r²SCAN tests on four faces of Fe and Ni, work functions were 0.25 to 1.0 eV too low, and Fe's mean surface energy matched measurement; other magnets' are untested."}, "notes": ["The slab was started in the crystal's magnetic order, and no other was tried at the face.", "The surface stress is rough: in our test on one face of a metal, it went from 0.8 to 1.9 N/m with the mesh and the thickness.", "The moments are sizes, for each element's outermost atoms, however deep those lie. Each is within a sphere whose radius is about 0.4 of its atom's shortest bond, so a change in that bond at the face changes the value by that alone.", "The cut breaks 38.3 Cr–Cr (2.62 to 2.99 Å) and 32.0 Cr–P (2.37 to 2.57 Å) bonds per nm², for the two new faces together.", "The slab's two sides differ, so its energy and stress are their means, and any pair of numbers is in the order of the terminations.", "The slab is bare and stoichiometric. A learned potential (PET-OMat) chose its cut and starting positions, from which r²SCAN relaxed it, with its middle held. A reconstruction may have been missed, and no other thickness was tried.", "The remaining notes are on the crystal's structure and ground state.", "r²SCAN puts the magnetic metals Cr, Fe and Co too low in energy beside many of their compounds, so one that has been made can seem unstable, most of all where that element is among its competing phases.", "r²SCAN can give a metal moments that are too large, or that the real one lacks, and can choose the wrong order."], "caution": "The crystal's structure or ground state is in some doubt; see the notes after the results.", "structure": {"cell": {"a": 5.594, "c": 10.284}, "sites": [["Cr", "4c", 0, 0, 0], ["Cr", "16l", 0.171, 0.671, 0.138], ["B", "8h", 0.3835, 0.8835, 0], ["P", "4a", 0, 0, 0.25]], "relaxed_in": "r²SCAN", "starting_structure": "a calculated one from the Materials Project", "slab": {"atoms": 32, "thickness_A": 10.3, "surface_cell": {"a": 5.59, "b": 5.59, "gamma": 90.0}}}, "values": {"mean_surface_energy_J_per_m2": 2.12, "work_function_eV": [4.93, 4.2], "mean_tensile_surface_stress_averaged_over_directions_N_per_m": -1.1, "outer_atoms_move_out_from_slab_middle_A": [{"P": -0.04}, {"Cr": 0.1}], "moment_within_spheres_of_topmost_atoms_μB": [{"Cr": 2.07}, {"Cr": 2.82}], "their_moment_within_spheres_in_the_crystal_μB": [{"Cr": 1.29}, {"Cr": 1.29}]}, "ground_state": {"method": "r²SCAN", "program": "dft", "energy_above_hull_meV_per_atom": 11, "magnetic_order": "ferrimagnetic", "kind_of_order_is_decided_in_this_method": false}, "notes_on_the_results": {"notes": ["Another cut of this face gives 2.15 J/m².", "The remaining notes are on the crystal's structure and ground state.", "The magnetic order is undecided, since the lowest states are too close to rank with confidence."]}, "run_times": {"this_property": ["The learned potential PET-OMat, first guess at the structure, which DFT may not use (16 atoms): 11 s on 4 vCPUs (AMD EPYC).", "The learned potential PET-OMat, screening and relaxations of candidate slabs, 3 runs (at most 96 atoms): from 61 s (1 face) to 3.0 min (13 faces) on 16 vCPUs, summing to 5.3 min.", "r²SCAN relaxation in a fixed cell, 6 runs (spin-polarised, cell with vacuum): from 57 s (32 atoms, 49 k-points, 6 steps) to 29 min (96 atoms, 28 k-points, 16 steps) on 16 vCPUs (AMD EPYC), summing to 58 min.", "r²SCAN single point, 11 runs (spin-polarised): from 50 s (32 atoms, 100 k-points, cell with vacuum) to 10 min (96 atoms, 50 k-points, cell with vacuum) on 16 vCPUs (AMD EPYC), summing to 31 min.", "Together these used 25 vCPU-hours.", "These runs were for 6 cuts of its faces together."]}}